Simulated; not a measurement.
{"title": "A matched pair for the selective deposition of Mo: Mo(CO)₆, with tBuCOOH as the inhibitor, on Mo(110) and on SiO₂", "precursor": "Mo(CO)₆ [hexacarbonylmolybdenum]", "inhibitor": "tBuCOOH [pivalic acid]", "co-reactant": "H₂ [hydrogen]", "series": ["Selective deposition: Mo(CO)₆ [hexacarbonylmolybdenum], after each inhibitor, on two surfaces. The first is bare Mo(110), and the second is amorphous SiO₂ with 4.1 OH per nm²"], "method": "Plane-wave PAW DFT, on periodic slabs. Learned potentials quenched any glass and proposed the poses and paths, and r²SCAN+rVV10 refined the lowest, so it gives the structures, bond lengths and charges. The other functionals' energies are single points on those structures, with hybrids only where the slab has a gap. A lower pose or path may exist, and only a few sorts of first reaction were searched. On a layer those were up to three sorts at what is left of the surface, and one attack on the inhibitor.", "known_errors": "Such calculations failed our test of whether they predict a measured selectivity. A kinetic rule, which we fixed beforehand, turned their energies into a call of growth on one surface, on the other, or with no selectivity. It was right for 22 of 50 published cases (44%), where always saying “no selectivity” is right for 25. Of the 25 selective cases it got 6 and had 3 backwards, and it called 9 of the other 25 selective. Where all the functionals agreed it was right for 19 of 38. On 24 further cases it got 11, as does that same guess. This tests the slabs, the energies and that rule together, and says nothing of any one energy's accuracy. The simpler comparisons of rates that are given here weren't tested themselves, and neither they nor the methods' agreement should be read as a forecast of whether or where a film grows. Each surface is one small, ideal patch, which is taken to stay as it is. A rate is that of the most reactive site that was found, however scarce, so a face with few such sites can seem as reactive as one with many. Steps, grain boundaries, dirt, later reactions, the precursor's decomposition in the gas and the growth of nuclei are left out, so a ratio of first steps' rates isn't a film's selectivity. This method's transition states missed our check against measurements: r²SCAN+rVV10 put 18 of 19, mostly of small molecules on silicon and metals, lower against the gas than experiments do, and was off by 0.38 eV on average (76% of their mean size, or 3.7 decades in a rate at 250 °C), and rev-vdW-DF2 by 0.30 eV (59%). A second check judged r²SCAN+rVV10's mean errors by pass marks that we fixed beforehand. Its measurements are mostly of small molecules, and its desorptions mostly of weakly bound ones, near 200 K. The 55 free-energy barriers to desorption from metals were 22% off, mostly too high, which passes, but is no better than guessing one value for all (rev-vdW-DF2 was 30% off, mostly too low, and misses). Without Au and Ag r²SCAN+rVV10's error is 32%, which would miss. The 31 on bare oxides and graphite were 18% off, which passes (rev-vdW-DF2 was 29% off, and misses). The 20 prefactors of desorption were 1.5 decades off, mostly too high, which only just passes, but is no better than guessing one value for all. The 16 free-energy barriers to a first reaction on metals were 26% off, mostly too low, which misses (rev-vdW-DF2 was 26% off, mostly too low, and misses). The 14 free-energy barriers to a layer's decomposition on metals were 51% off, mostly too high, which misses, and is no better than guessing one value for all (rev-vdW-DF2 was 50% off, and misses). The worst was four times too high, in a perfect layer that left its fragments no free site, and 3 more layers gave no value. The 10 chances that a precursor reacts at a collision were 4.2 decades off, too high in 8, which misses, and is no better than guessing one value for all (rev-vdW-DF2 was 4.0 decades off, too high in 8, and misses). About half of those references are our estimates from the dose that saturates a face, whereas the calculation is for its best site. The 12 chances that H₂ or CH₄ reacts at a collision with a metal were 1.6 decades off, too high in 12, which passes (rev-vdW-DF2 was 1.0 decades off, too high in 10, and passes). The 43 full layers' densities were 27% off, which misses. On metals the outcome was right for 42 of 43 molecules that react on heating, and 18 of 27 that leave whole, which misses. Another 5 of its slowest cases hadn't ended. No rate was checked for a precursor of Mo, Ru or Hf, on a native oxide, or for any precursor on a layer. The SiO₂ slab isn't in its lowest form. The values here count from the slab as it was prepared, unless they say otherwise.", "definitions": "Energies are electronic ones, in eV, with no zero-point term. A binding energy, a top and a reaction energy count from the surface and the molecule apart, and are negative where they lie lower. A reaction's top is its highest saddle, or what stands in for one, and its products may lie higher still. Its barrier is that top above the whole molecule's bound state, as it's given. No barrier was searched between that state and the gas or a path's start, so the desorption barrier is taken as the binding's size. A reaction's values are those of the site where its path was followed, and its product may lie lower at another. A table of the fastest reaction's rates takes each method's own fastest at each temperature. But on a layer each reaction's way in from the gas was followed too, and gives the top where it's the harder step. A layer's loss counts from the intact layer, with any co-reactant apart. It's that of one of the better-held molecules, so a weaker one may go sooner, and the last ones later. A method that has no value for it is given r²SCAN+rVV10's in the fates. Those and the uptakes are a freshly dosed layer's, before any co-reactant. A star marks what is bound to the surface, and ·H a molecule or ligand that has taken up a hydrogen.", "rates": {"about": "Rates are by transition-state theory, from each named method's energies on r²SCAN+rVV10's structures, with a value for each temperature. The spread is the range of the methods' logarithms. rev-vdW-DF2 and optB88-vdW are close kin, so their agreement shows little. Gases are ideal, with their translation, rigid rotation, symmetry number and spin. Calculated vibrations are r²SCAN+rVV10's harmonic ones, of the whole molecule and of the surface's light atoms that it engages. A small imaginary one counts as real, and any under 50 cm⁻¹ is raised to that. Estimated vibrations come from a rule of ours, which turns a gas's rigid motions into soft vibrations and is fitted to calculated ones, so their prefactors are only typical ones. On 919 calculated states, most of them outside that fit, it misses the free energy's thermal part by 12% on average (about 13-fold in a rate at 280 °C), and by far more with bulky ligands, so it's shifted to match a like calculated state where there is one. For a bulky precursor that is bonded or reacting on an insulator's layer, that shift instead comes from fits of ours to how tightly its structure is held, made on about 4,000 calculated states. With each face left out in turn, they miss those states' thermal part by 5% on average (about threefold in a rate at 250 °C). They're less sure in the most crowded states, and at a top that is no saddle. On a conductor's layer the same fits are used, and are less sure, since they were made on insulators. They're corrected there by half of their mean miss on the clean face, for that precursor or else for others. Every site is taken to cover 0.2 nm², to match the calculated one, to ignore its neighbours and to trap each molecule that strikes it while it's empty. Desorption follows from that by detailed balance. “At once” marks a constant over kT/h, about 10¹³ s⁻¹, where this theory fails and no spread is given. A reaction's rate is how fast an unreacted site is converted for good, if that were its only reaction. A product can fall back until its by-product leaves, or until a further step uses it up, which is assumed to take a second. Only the time that a site spends unreacted is counted, so a rate can exceed that step's. A layer's group that leaves as a molecule counts as lost only once it's in the gas. An H atom that splits off an arriving molecule on a metal is assumed not to return. The rate includes the wait for a molecule, so it can't exceed the collisions, and methods that all reach that limit may still differ on the barrier. Tunnelling, other conformers and a weakly bound molecule's free gliding are left out, so the spread isn't the whole error. These are single steps on an ideal face, and not rates of growth.", "celsius": [150, 250, 350], "pressures_Pa": {"precursor": 10, "inhibitor": 100, "co-reactant": 100}}, "surfaces": {"Mo(110)": {"is": "bare Mo(110)", "work_function_eV": {"r²SCAN+rVV10": 4.74}}, "SiO₂": {"is": "amorphous SiO₂ with 4.1 OH per nm²", "note": "This is one patch of 1.5 nm² of one glass, whose sites differ from each other and from other patches'. It has strained small rings, and hollows about 5 Å deep.", "slab's_band_edges_from_the_vacuum_eV": {"r²SCAN+rVV10": {"highest_filled": -8.15, "lowest_empty": -1.93}, "HSE06-D3(BJ)": {"highest_filled": -9.09, "lowest_empty": -1.75}}}}, "precursor_on_the_clean_surfaces": {"Mo(110)": {"cell": "1.12 nm², 64 atoms before the gas, 3×3 k-points and 540 eV", "doubts": ["Some of these results are doubtful; see the notes after them."], "whole_molecule": {"held_by": "9 bonds between its C and the face's Mo, 4 bonds between its Mo and the face's Mo and 5 bonds between its O and the face's Mo", "shortest_distances_Å": {"its C to the face's Mo": 2.02, "its Mo to the face's Mo": 2.69, "its O to the face's Mo": 2.12}, "its_most_stretched_bond": "Mo–C, by 22%", "bader_charge_of_the_bound_molecule_e": -3.18, "binding_energy_eV": {"r²SCAN+rVV10": -5.35, "rev-vdW-DF2": -4.77, "optB88-vdW": -4.51, "spread": "0.84 eV (16%)"}, "vibrations": "calculated", "desorption": {"log10_prefactor_per_second_at_250_C": 20.0, "log10_rate_constant_per_second": {"r²SCAN+rVV10": [-44.3, -32.0, -23.7], "rev-vdW-DF2": [-37.4, -26.4, -19.0], "optB88-vdW": [-34.3, -23.9, -16.9], "spread": [10.0, 8.1, 6.8]}}}, "fastest_reaction_by_r²SCAN+rVV10_at_250_C": {"equation": "Mo(CO)₆ → Mo(CO)₅* + CO*", "doubts": ["Some of these results are doubtful; see the notes after them."], "sort": "scission of its Mo–CO bond", "lengths_at_its_top_Å": {"Mo–C, parting": 2.7}, "bader_charge_of_the_gas's_atoms_at_its_end_e": -3.06, "barrier_eV": {"r²SCAN+rVV10": 0.04, "rev-vdW-DF2": 0.15, "optB88-vdW": 0.19, "spread": "0.15 eV"}, "top_eV": {"r²SCAN+rVV10": -5.31, "rev-vdW-DF2": -4.62, "optB88-vdW": -4.32, "spread": "0.99 eV (19%)"}, "reaction_energy_eV": {"r²SCAN+rVV10": -5.92, "rev-vdW-DF2": -5.3, "optB88-vdW": -5.03, "spread": "0.89 eV (15%)"}, "vibrations": "calculated", "log10_prefactor_per_second_at_250_C": 12.5, "notes_on_the_results": {"doubts": ["One of its bonds parts where no saddle was located, so its saddle is that of another stage.", "Its reaction energy is that of a lower form of the product, to which no way was calculated."]}}, "log10_rate_of_the_fastest_reaction_per_site_per_second": {"r²SCAN+rVV10": [4.2, 4.1, 4.1], "rev-vdW-DF2": [4.2, 4.1, 4.1], "optB88-vdW": [4.2, 4.1, 4.1], "spread": [0.0, 0.0, 0.0]}, "notes_on_the_results": {"doubts": ["The bound molecule has a bond far longer than in the gas (Mo–C, by 22%), so it's only loosely called whole."]}}, "SiO₂": {"cell": "1.45 nm², 101 atoms before the gas, 1×1 k-points and 540 eV", "whole_molecule": {"held_by": "2 hydrogen bonds between its O and the face's H", "shortest_distances_Å": {"its O to the face's H": 1.9}, "bader_charge_of_the_bound_molecule_e": 0.0, "binding_energy_eV": {"r²SCAN+rVV10": -0.76, "rev-vdW-DF2": -0.64, "optB88-vdW": -0.95, "HSE06-D3(BJ)": -0.89, "ωB97M-V": -0.78, "spread": "0.31 eV (41%)"}, "vibrations": "calculated", "desorption": {"log10_prefactor_per_second_at_250_C": 17.6, "log10_rate_constant_per_second": {"r²SCAN+rVV10": [9.9, 11.4, 12.3], "rev-vdW-DF2": [11.3, 12.5, "at once"], "optB88-vdW": [7.5, 9.5, 10.8], "HSE06-D3(BJ)": [8.3, 10.1, 11.3], "ωB97M-V": [9.6, 11.1, 12.2], "spread": [3.8, 3.0, null]}}}, "fastest_reaction_by_r²SCAN+rVV10_at_250_C": {"equation": "Mo(CO)₆ → Mo(CO)₅* + CO", "sort": "loss of its CO to the gas", "lengths_at_its_top_Å": {"Mo–C, parting": 3.02, "Mo–O, forming": 2.88}, "barrier_eV": {"r²SCAN+rVV10": 1.13, "rev-vdW-DF2": 1.16, "optB88-vdW": 1.09, "HSE06-D3(BJ)": 1.14, "ωB97M-V": 0.99, "spread": "0.17 eV (15%)"}, "top_eV": {"r²SCAN+rVV10": 0.37, "rev-vdW-DF2": 0.52, "optB88-vdW": 0.14, "HSE06-D3(BJ)": 0.25, "ωB97M-V": 0.22, "spread": "0.38 eV (103%)"}, "reaction_energy_with_the_by_product_in_the_gas_eV": {"r²SCAN+rVV10": 0.25, "rev-vdW-DF2": 0.41, "optB88-vdW": 0.06, "HSE06-D3(BJ)": 0.16, "ωB97M-V": 0.05, "spread": "0.36 eV (144%)"}, "desorption_barrier_of_the_by_product_eV": {"r²SCAN+rVV10": 0.11, "rev-vdW-DF2": 0.09, "optB88-vdW": 0.14, "HSE06-D3(BJ)": 0.12, "ωB97M-V": 0.11, "spread": "0.05 eV (45%)"}, "vibrations": "calculated", "log10_prefactor_per_second_at_250_C": 13.3}, "log10_rate_of_the_fastest_reaction_per_site_per_second": {"r²SCAN+rVV10": [-5.7, -4.7, -4.0], "rev-vdW-DF2": [-7.4, -6.1, -5.2], "optB88-vdW": [-2.9, -2.5, -2.1], "HSE06-D3(BJ)": [-4.2, -3.5, -3.0], "ωB97M-V": [-3.8, -3.2, -2.7], "spread": [4.5, 3.6, 3.1]}}}, "inhibitor_on_the_clean_surfaces": {"Mo(110)": {"cell": "1.12 nm², 64 atoms before the gas, 3×3 k-points and 540 eV", "whole_molecule": {"held_by": "1 bond between its C and the face's Mo and 4 bonds between its O and the face's Mo", "shortest_distances_Å": {"its C to the face's Mo": 2.17, "its O to the face's Mo": 2.15}, "its_most_stretched_bond": "C–O, by 20%", "bader_charge_of_the_bound_molecule_e": -1.04, "binding_energy_eV": {"r²SCAN+rVV10": -2.17, "rev-vdW-DF2": -1.87, "optB88-vdW": -1.94, "spread": "0.30 eV (14%)"}, "vibrations": "calculated", "desorption": {"log10_prefactor_per_second_at_250_C": 18.6, "log10_rate_constant_per_second": {"r²SCAN+rVV10": [-7.0, -2.1, 1.2], "rev-vdW-DF2": [-3.5, 0.8, 3.6], "optB88-vdW": [-4.3, 0.1, 3.1], "spread": [3.5, 2.9, 2.4]}}}, "fastest_reaction_by_r²SCAN+rVV10_at_250_C": {"equation": "tBuCOOH → C₅H₉O* + O* + H*, in which further bonds part too", "sort": "scission of its O–H bond", "lengths_at_its_top_Å": {"O–H, parting": 1.26}, "bader_charge_of_the_gas's_atoms_at_its_end_e": -2.74, "barrier_eV": {"r²SCAN+rVV10": 0.51, "rev-vdW-DF2": 0.45, "optB88-vdW": 0.5, "spread": "0.06 eV (12%)"}, "top_eV": {"r²SCAN+rVV10": -1.66, "rev-vdW-DF2": -1.42, "optB88-vdW": -1.44, "spread": "0.24 eV (14%)"}, "reaction_energy_eV": {"r²SCAN+rVV10": -4.71, "rev-vdW-DF2": -4.26, "optB88-vdW": -4.3, "spread": "0.45 eV (10%)"}, "vibrations": "calculated", "log10_prefactor_per_second_at_250_C": 13.0, "notes_on_the_results": {"doubts": ["Bonds other than its own changed too, and the energies include that."]}}, "log10_rate_of_the_fastest_reaction_per_site_per_second": {"r²SCAN+rVV10": [5.4, 5.4, 5.3], "rev-vdW-DF2": [5.4, 5.4, 5.3], "optB88-vdW": [5.4, 5.4, 5.3], "spread": [0.0, 0.0, 0.0]}, "other_reactions": [{"equation": "tBuCOOH → C₅H₉O₂* + H*, by C–H scission", "doubts": ["Some of these results are doubtful; see the notes after them."], "r²SCAN+rVV10": {"top_eV": -1.21, "reaction_energy_eV": -2.17}, "notes_on_the_results": {"doubts": ["Its reaction energy is that of a lower form of the product, to which no way was calculated."]}}]}, "SiO₂": {"cell": "1.45 nm², 101 atoms before the gas, 1×1 k-points and 540 eV", "whole_molecule": {"held_by": "2 hydrogen bonds between its O and the face's H and 1 hydrogen bond between its H and the face's O", "shortest_distances_Å": {"its O to the face's H": 1.74, "its H to the face's O": 1.83}, "bader_charge_of_the_bound_molecule_e": 0.04, "binding_energy_eV": {"r²SCAN+rVV10": -1.32, "rev-vdW-DF2": -1.24, "optB88-vdW": -1.47, "HSE06-D3(BJ)": -1.36, "ωB97M-V": -1.3, "spread": "0.23 eV (17%)"}, "vibrations": "calculated", "desorption": {"log10_prefactor_per_second_at_250_C": 18.7, "log10_rate_constant_per_second": {"r²SCAN+rVV10": [4.1, 6.9, 8.8], "rev-vdW-DF2": [5.1, 7.7, 9.5], "optB88-vdW": [2.3, 5.4, 7.6], "HSE06-D3(BJ)": [3.6, 6.5, 8.5], "ωB97M-V": [4.4, 7.1, 8.9], "spread": [2.8, 2.3, 1.9]}}}, "fastest_reaction_by_r²SCAN+rVV10_at_250_C": {"equation": "OH* + tBuCOOH → O₂CtBu* + H₂O", "doubts": ["Some of these results are doubtful; see the notes after them."], "sort": "condensation of its O–H with the face's O–H group", "lengths_at_its_top_Å": {"O–H, parting": 1.03, "Si–O, parting": 1.71, "H–O, forming": 1.47, "Si–O, forming": 1.99}, "barrier_eV": {"r²SCAN+rVV10": 1.21, "rev-vdW-DF2": 1.19, "optB88-vdW": 1.25, "HSE06-D3(BJ)": 1.27, "ωB97M-V": 1.22, "spread": "0.08 eV (7%)"}, "top_eV": {"r²SCAN+rVV10": -0.11, "rev-vdW-DF2": -0.04, "optB88-vdW": -0.22, "HSE06-D3(BJ)": -0.1, "ωB97M-V": -0.08, "spread": "0.18 eV (164%)"}, "reaction_energy_with_the_by_product_in_the_gas_eV": {"r²SCAN+rVV10": -0.14, "rev-vdW-DF2": -0.07, "optB88-vdW": -0.25, "HSE06-D3(BJ)": -0.16, "ωB97M-V": -0.2, "spread": "0.18 eV (129%)"}, "the_same_with_the_product_settled_to_a_lower_form_which_the_rates_do_not_use_eV": {"r²SCAN+rVV10": -0.32, "rev-vdW-DF2": -0.26, "optB88-vdW": -0.41, "HSE06-D3(BJ)": -0.36, "ωB97M-V": -0.37, "spread": "0.15 eV (47%)"}, "desorption_barrier_of_the_by_product_eV": {"r²SCAN+rVV10": 0.33, "rev-vdW-DF2": 0.28, "optB88-vdW": 0.33, "HSE06-D3(BJ)": 0.28, "ωB97M-V": 0.3, "spread": "0.05 eV (15%)"}, "vibrations": "calculated", "log10_prefactor_per_second_at_250_C": 12.5, "notes_on_the_results": {"doubts": ["One of its bonds parts where no saddle was located, so its saddle is that of another stage."]}}, "log10_rate_of_the_fastest_reaction_per_site_per_second": {"r²SCAN+rVV10": [-1.7, -0.6, -0.6], "rev-vdW-DF2": [-1.7, -1.2, -1.2], "optB88-vdW": [-2.2, 0.3, 0.3], "HSE06-D3(BJ)": [-2.3, -0.7, -0.7], "ωB97M-V": [-1.8, -0.8, -0.8], "spread": [0.6, 1.5, 1.5]}, "other_reactions": [{"equation": "tBuCOOH → O₂CtBu* + H*, by O–H scission, opening one of the face's Si–O bonds", "doubts": ["Some of these results are doubtful; see the notes after them."], "r²SCAN+rVV10": {"top_eV": -0.08, "reaction_energy_eV": -0.81}, "notes_on_the_results": {"doubts": ["At 250 °C its product mostly falls back.", "Its reaction energy is that of a lower form of the product, to which no way was calculated."]}}]}}, "inhibitor_layers": {"Mo(110)": {"form": "a layer of C₅H₉O and O from tBuCOOH, held by C–Mo and O–Mo bonds (tBuCOOH → C₅H₉O* + O* + ½ H₂)", "doubts": ["Some of these results are doubtful; see the notes after them."], "molecules_in_the_cell": 4, "molecules_per_nm2": 2.6, "height_Å": 5.0, "bonds_to_the_face_of_its_largest_fragment": {"C–Mo": {"for_each_molecule": 2.8, "mean_Å": 2.29}, "O–Mo": {"for_each_molecule": 2.8, "mean_Å": 2.19}}, "share_of_the_face_hidden_from_above": 0.9, "widest_opening_from_above_Å": 1.4, "widest_opening_with_one_missing_Å": 4.5, "energy_of_adding_the_first_eV": {"r²SCAN+rVV10": -4.26, "rev-vdW-DF2": -3.93, "optB88-vdW": -4.0, "spread": "0.33 eV (8%)"}, "loss_by_heat": {"equation": "C₅H₉O* → C₄H₉* + CO*", "doubts": ["An acid's layer on a metal may also decompose by C–O or C–H scission, which wasn't searched, and so may go far sooner than this.", "Some of these results are doubtful; see the notes after them."], "top_eV": {"r²SCAN+rVV10": 1.79, "rev-vdW-DF2": 1.73, "optB88-vdW": 1.77, "spread": "0.06 eV (3%)"}, "reaction_energy_eV": {"r²SCAN+rVV10": 1.73, "rev-vdW-DF2": 1.69, "optB88-vdW": 1.71, "spread": "0.04 eV (2%)"}, "vibrations": "calculated and estimated", "log10_rate_of_crossing_its_top_per_molecule_per_second": {"r²SCAN+rVV10": [-6.8, -3.0, -0.4], "rev-vdW-DF2": [-6.1, -2.4, 0.1], "optB88-vdW": [-6.6, -2.8, -0.2], "spread": [0.7, 0.6, 0.5]}, "notes_on_the_results": {"doubts": ["By r²SCAN+rVV10 at 250 °C its product mostly falls back, so its rate of crossing is an upper limit on its decomposing by this path.", "In C₅H₉O* → C₄H₉* + CO* nothing was followed to the gas. Its products lie where the path ended, which may be far above their lowest places. So the molecule may decompose nearly as fast as it crosses that top."]}}, "loss_by_H₂": {"equation": "C₅H₉O* + H₂ → C₅H₁₀O + H*", "doubts": ["Some of these results are doubtful; see the notes after them."], "note": "Its top isn't given, as no sound one was located.", "the_same_with_the_product_settled_to_a_lower_form_which_the_rates_do_not_use_eV": {"r²SCAN+rVV10": 1.71, "rev-vdW-DF2": 1.55, "optB88-vdW": 1.67, "spread": "0.16 eV (9%)"}, "vibrations": "calculated", "notes_on_the_results": {"doubts": ["One of its bonds parts where no saddle was located, so its saddle is that of another stage.", "The layer is crowded, in that its weakest molecule gains 0.5 eV less than a lone one in r²SCAN+rVV10. Any one molecule's loss can relieve that, so a fast loss may only thin the layer."]}}, "notes_on_the_results": {"doubts": ["A lone molecule's first product reacted further as DFT relaxed it, and the layer is of what it became. In a crowded layer that might not happen."]}}, "SiO₂": {"form": "a layer of C₅H₉O₂ from tBuCOOH, held by O–Si bonds, in place of some of the face's OH (tBuCOOH + OH* → C₅H₉O₂* + H₂O)", "molecules_in_the_cell": 4, "molecules_per_nm2": 2.8, "height_Å": 3.9, "bonds_to_the_face": {"O–Si": {"for_each_molecule": 1.0, "mean_Å": 1.65}}, "hydrogen_bonds": {"the face's O–H to its O": {"for_each_molecule": 0.2, "mean_Å": 1.72}}, "share_of_the_face_hidden_from_above": 0.78, "widest_opening_from_above_Å": 2.5, "widest_opening_with_one_missing_Å": 5.6, "face's_protons_left_in_the_cell": {"O–H": 2}, "energy_of_adding_the_first_eV": {"r²SCAN+rVV10": -0.32, "rev-vdW-DF2": -0.27, "optB88-vdW": -0.41, "HSE06-D3(BJ)": -0.35, "ωB97M-V": -0.37, "spread": "0.14 eV (44%)"}, "loss_by_heat": {"equation": "C₅H₉O₂* + H* → tBuCOOH", "doubts": ["Some of these results are doubtful; see the notes after them."], "top_eV": {"r²SCAN+rVV10": 1.27, "rev-vdW-DF2": 1.01, "optB88-vdW": 1.04, "HSE06-D3(BJ)": 1.26, "ωB97M-V": 1.25, "spread": "0.26 eV (20%)"}, "reaction_energy_with_the_by_product_in_the_gas_eV": {"r²SCAN+rVV10": 1.79, "rev-vdW-DF2": 1.45, "optB88-vdW": 1.68, "HSE06-D3(BJ)": 1.74, "ωB97M-V": 1.8, "spread": "0.35 eV (20%)"}, "vibrations": "calculated", "log10_rate_per_molecule_per_second": {"r²SCAN+rVV10": [-2.2, 1.2, 3.2], "rev-vdW-DF2": [1.3, 3.7, 5.3], "optB88-vdW": [-0.8, 2.8, 4.9], "HSE06-D3(BJ)": [-1.8, 1.3, 3.3], "ωB97M-V": [-2.3, 1.2, 3.3], "spread": [3.6, 2.5, 2.1]}, "notes_on_the_results": {"doubts": ["The step C₅H₉O₂* + H* → tBuCOOH uses up a cell's 2 remaining acidic H, so by itself it can take at most 2 of its 4 molecules, and only thins the layer.", "The layer is crowded, in that its weakest molecule gains 0.4 eV less than a lone one in r²SCAN+rVV10. Any one molecule's loss can relieve that, so a fast loss may only thin the layer."]}}, "loss_by_H₂": {"equation": "C₅H₉O₂* + H₂ → tBuCOOH + H*", "doubts": ["Some of these results are doubtful; see the notes after them."], "top_eV": {"r²SCAN+rVV10": 1.57, "rev-vdW-DF2": 1.46, "optB88-vdW": 1.54, "HSE06-D3(BJ)": 1.56, "ωB97M-V": 1.73, "spread": "0.27 eV (17%)"}, "vibrations": "calculated", "notes_on_the_results": {"doubts": ["The layer is crowded, in that its weakest molecule gains 0.4 eV less than a lone one in r²SCAN+rVV10. Any one molecule's loss can relieve that, so a fast loss may only thin the layer."]}}}}, "precursor_on_a_full_layer": {"Mo(110)": {"cell": "1.54 nm², with 152 atoms in the slab and its layer, 2×2 k-points and a cutoff of 540 eV", "whole_molecule": {"held_by": "no bond or hydrogen bond, going by distances", "shortest_distances_Å": {"its O to an inhibitor's H": 2.51}, "height_of_its_Mo_above_the_undisturbed_layer's_highest_heavy_atom_Å": 2.9, "bader_charge_of_the_bound_molecule_e": -0.03, "binding_energy_eV": {"r²SCAN+rVV10": -0.45, "rev-vdW-DF2": -0.31, "optB88-vdW": -0.54, "spread": "0.23 eV (51%)"}, "vibrations": "estimated", "desorption": {"log10_rate_constant_per_second": {"r²SCAN+rVV10": [12.3, "at once", "at once"], "rev-vdW-DF2": ["at once", "at once", "at once"], "optB88-vdW": [11.4, 12.4, 13.0]}}}, "fastest_reaction_by_r²SCAN+rVV10_at_250_C": {"equation": "[O]* + Mo(CO)₆ → [O]Mo(CO)₅* + CO, where the inhibitor's group is in square brackets", "sort": "an attack at a lone pair of the inhibitor's O", "reaction_energy_with_the_by_product_in_the_gas_eV": {"r²SCAN+rVV10": 2.01, "rev-vdW-DF2": 2.34, "optB88-vdW": 2.08, "spread": "0.33 eV (16%)"}, "desorption_barrier_of_the_by_product_eV": {"r²SCAN+rVV10": 1.51, "rev-vdW-DF2": 1.32, "optB88-vdW": 1.24, "spread": "0.27 eV (18%)"}, "vibrations": "estimated", "notes_on_the_results": {"doubts": ["Its energy rises all the way to its products, with no transition state."]}}, "log10_rate_of_the_fastest_reaction_per_site_per_second": {"r²SCAN+rVV10": [-21.7, -18.3, -15.3], "rev-vdW-DF2": [-26.6, -21.5, -18.0], "optB88-vdW": [-23.5, -18.9, -15.9], "spread": [4.9, 3.2, 2.7]}, "other_reactions": [{"equation": "Mo(CO)₆ → Mo(CO)₅* + CO*", "r²SCAN+rVV10": {"top_eV": 2.14, "reaction_energy_eV": -0.4}}]}, "SiO₂": {"note": "These take the layer as given, though r²SCAN+rVV10 doesn't show it to stay at 250 or 350 °C.", "cell": "1.45 nm², with 157 atoms in the slab and its layer, 1×1 k-points and a cutoff of 540 eV", "whole_molecule": {"held_by": "no bond or hydrogen bond, going by distances", "shortest_distances_Å": {"its O to the face's O": 2.96}, "height_of_its_Mo_above_the_undisturbed_layer's_highest_heavy_atom_Å": 1.3, "bader_charge_of_the_bound_molecule_e": -0.03, "binding_energy_eV": {"r²SCAN+rVV10": -0.55, "rev-vdW-DF2": -0.48, "optB88-vdW": -0.74, "HSE06-D3(BJ)": -0.57, "ωB97M-V": -0.6, "spread": "0.26 eV (47%)"}, "vibrations": "estimated", "desorption": {"log10_prefactor_per_second_at_250_C": 16.4, "log10_rate_constant_per_second": {"r²SCAN+rVV10": [11.2, 12.2, 12.9], "rev-vdW-DF2": [12.1, 12.9, "at once"], "optB88-vdW": [8.9, 10.4, 11.3], "HSE06-D3(BJ)": [10.9, 12.0, 12.7], "ωB97M-V": [10.6, 11.7, 12.5], "spread": [3.2, 2.5, null]}}}, "fastest_reaction_by_r²SCAN+rVV10_at_250_C": {"equation": "[C₅H₉O₂]* + Mo(CO)₆ → [C₅H₉O₂]Mo(CO)₅* + CO, where the inhibitor's group is in square brackets", "sort": "an attack at a lone pair of the inhibitor's O", "lengths_at_its_top_Å": {"Mo–C, parting": 2.94, "Mo–O, forming": 2.77}, "barrier_eV": {"r²SCAN+rVV10": 1.47, "rev-vdW-DF2": 1.48, "optB88-vdW": 1.35, "HSE06-D3(BJ)": 1.47, "ωB97M-V": 1.41, "spread": "0.13 eV (9%)"}, "top_eV": {"r²SCAN+rVV10": 0.92, "rev-vdW-DF2": 1.0, "optB88-vdW": 0.61, "HSE06-D3(BJ)": 0.9, "ωB97M-V": 0.81, "spread": "0.39 eV (42%)"}, "reaction_energy_with_the_by_product_in_the_gas_eV": {"r²SCAN+rVV10": 0.55, "rev-vdW-DF2": 0.68, "optB88-vdW": 0.34, "HSE06-D3(BJ)": 0.54, "ωB97M-V": 0.39, "spread": "0.34 eV (62%)"}, "desorption_barrier_of_the_by_product_eV": "The products lie under 0.1 eV higher apart than where the path ended, which may be a strained state.", "vibrations": "calculated and estimated", "log10_prefactor_per_second_at_250_C": 12.7}, "log10_rate_of_the_fastest_reaction_per_site_per_second": {"r²SCAN+rVV10": [-11.6, -9.4, -7.8], "rev-vdW-DF2": [-12.6, -10.1, -8.5], "optB88-vdW": [-7.9, -6.4, -5.3], "HSE06-D3(BJ)": [-11.4, -9.2, -7.7], "ωB97M-V": [-10.3, -8.3, -6.9], "spread": [4.7, 3.7, 3.2]}, "other_reactions": [{"equation": "Mo(CO)₆ → Mo(CO)₅* + CO", "r²SCAN+rVV10": {"top_eV": 1.46, "reaction_energy_with_the_by_product_in_the_gas_eV": 1.3}}]}}, "precursor_on_a_layer_with_one_molecule_missing": {"Mo(110)": {"cell": "1.54 nm², with 136 atoms in the slab and its layer, 2×2 k-points and a cutoff of 540 eV", "not_searched": ["No further reaction was searched, since in the learned potential the precursor reacts freely with the face itself."], "whole_molecule": {"held_by": "bonding of its O to the face's Mo", "shortest_distances_Å": {"its O to the face's Mo": 2.22}, "height_of_its_Mo_above_the_undisturbed_layer's_highest_heavy_atom_Å": 1.3, "bader_charge_of_the_bound_molecule_e": -0.15, "binding_energy_eV": {"r²SCAN+rVV10": -0.84, "rev-vdW-DF2": -0.7, "optB88-vdW": -0.94, "spread": "0.24 eV (29%)"}, "vibrations": "estimated", "desorption": {"log10_prefactor_per_second_at_250_C": 16.8, "log10_rate_constant_per_second": {"r²SCAN+rVV10": [7.1, 8.9, 10.2], "rev-vdW-DF2": [8.8, 10.3, 11.4], "optB88-vdW": [5.9, 8.0, 9.4], "spread": [2.9, 2.3, 2.0]}}}, "fastest_reaction_by_r²SCAN+rVV10_at_250_C": {"equation": "Mo(CO)₆ → Mo(CO)₅* + CO*", "sort": "scission of its Mo–CO bond", "lengths_at_its_top_Å": {"Mo–C, parting": 2.62}, "barrier_eV": "Its top lies below the bound state that is given.", "top_eV": {"r²SCAN+rVV10": -3.1, "rev-vdW-DF2": -2.53, "optB88-vdW": -2.43, "spread": "0.67 eV (22%)"}, "reaction_energy_eV": {"r²SCAN+rVV10": -4.02, "rev-vdW-DF2": -3.42, "optB88-vdW": -3.29, "spread": "0.73 eV (18%)"}, "vibrations": "estimated"}, "log10_rate_of_the_fastest_reaction_per_site_per_second": {"r²SCAN+rVV10": [4.2, 4.2, 4.1], "rev-vdW-DF2": [4.2, 4.2, 4.1], "optB88-vdW": [4.2, 4.2, 4.1], "spread": [0.0, 0.0, 0.0]}}, "SiO₂": {"note": "These take the layer as given, though r²SCAN+rVV10 doesn't show it to stay at 250 or 350 °C.", "cell": "1.45 nm², with 143 atoms in the slab and its layer, 1×1 k-points and a cutoff of 540 eV", "whole_molecule": {"held_by": "no bond or hydrogen bond, going by distances", "shortest_distances_Å": {"its O to the face's H": 2.53}, "height_of_its_Mo_above_the_undisturbed_layer's_highest_heavy_atom_Å": -0.5, "bader_charge_of_the_bound_molecule_e": -0.02, "binding_energy_eV": {"r²SCAN+rVV10": -0.66, "rev-vdW-DF2": -0.58, "optB88-vdW": -0.92, "HSE06-D3(BJ)": -0.74, "ωB97M-V": -0.72, "spread": "0.34 eV (52%)"}, "vibrations": "estimated", "desorption": {"log10_prefactor_per_second_at_250_C": 16.4, "log10_rate_constant_per_second": {"r²SCAN+rVV10": [9.8, 11.1, 11.9], "rev-vdW-DF2": [10.9, 12.0, 12.7], "optB88-vdW": [6.8, 8.7, 9.9], "HSE06-D3(BJ)": [8.9, 10.3, 11.3], "ωB97M-V": [9.2, 10.6, 11.5], "spread": [4.1, 3.3, 2.8]}}}, "log10_rate_of_the_fastest_reaction_per_site_per_second": {"r²SCAN+rVV10": [-8.5, -6.9, -5.7], "rev-vdW-DF2": [-9.8, -7.9, -6.6], "optB88-vdW": [-5.8, -4.7, -3.9], "HSE06-D3(BJ)": [-8.0, -6.5, -5.4], "ωB97M-V": [-7.4, -5.9, -4.8], "spread": [4.0, 3.2, 2.7]}, "other_reactions": [{"equation": "Mo(CO)₆ → Mo(CO)₅* + CO", "r²SCAN+rVV10": {"top_eV": 0.73, "reaction_energy_with_the_by_product_in_the_gas_eV": 0.61}}]}}, "comparison": {"about": "These are calculated steps on ideal slabs, and no forecast of whether or where a film grows, even where the methods agree. A rule that we built on such steps called 22 of 50 published cases of selective deposition rightly (44%), where always saying “no selectivity” gets 25. What follows comes from the same states as the rates above. The precursor's uptake is how often an empty site gains it for at least a second. Where the bound molecule stays that long, every collision is assumed to count, less any that a calculated saddle before that state turns back. Otherwise it's the collisions times the chance of its likeliest reaction that leaves its central atom there. It has a range where a product can fall back or carry that atom off, or where the whole molecule, if it ignored its neighbours, would fill most sites but leaves within a second, as the further step that uses that state up takes a second or no time. Where r²SCAN+rVV10 has a by-product leave within that second, its calculated exit is the further step, and gives no range. By our own criterion the inhibitor stays where a lone molecule takes the layer's form within 100 s at 100 Pa, and then can't return to the gas within a second. A form that loses an H to a metal, or an acidic one to a bare metallic nitride's N or a metal's adsorbed O (whose hop to the metal is assumed), stays instead unless it's over 0.2 eV uphill in free energy, with that H adsorbed or gone as H₂ at 0.1 Pa, and always where we lack the H's energy. The layer is then taken to be complete, unless heat removes one of its molecules, or takes one over the top of a scission on a metal (other than a β hydrogen's), within a second, which may only thin it, and the precursor then has no rate. Nor has it where a form that wouldn't last crosses such a top, or loses one of two fragments other than H, sooner than it returns to the gas. Otherwise, where no form stays the surface is taken to be clean, though a few molecules may still break there, and where only another form does, whose layer wasn't calculated, the precursor has no rate. A layer is full by our own cut-off on what a further molecule gains, and a missing molecule's site is as it was before the inhibitor came. Further bonds, cross-links and reactions of a molecule's leftover ligands are left out, and only a few sorts of loss were searched. A form that has given off a by-product is assumed not to return, though on a hydroxylated oxide it might, by taking a neighbouring OH's proton.", "the_inhibitor's_fate": {"Mo(110)": {"note": "These leave out a possible way of decomposing, which wasn't searched.", "r²SCAN+rVV10": ["stays as fragments", "stays as fragments", "stays as fragments"], "rev-vdW-DF2": ["stays as fragments", "stays as fragments", "may decompose"], "optB88-vdW": ["stays as fragments", "stays as fragments", "stays as fragments"]}, "SiO₂": {"r²SCAN+rVV10": ["stays", "is thinned by heat", "is thinned by heat"], "rev-vdW-DF2": ["is thinned by heat", "is thinned by heat", "is thinned by heat"], "optB88-vdW": ["reacts too slowly to stay", "is thinned by heat", "is thinned by heat"], "HSE06-D3(BJ)": ["reacts too slowly to stay", "is thinned by heat", "is thinned by heat"], "ωB97M-V": ["stays", "is thinned by heat", "is thinned by heat"]}}, "log10_of_the_precursor's_uptake_on_Mo(110)_over_that_on_SiO₂": {"without the inhibitor": {"r²SCAN+rVV10": [9.9, 8.8, 8.1], "rev-vdW-DF2": [11.6, 10.3, 9.3], "optB88-vdW": [7.1, 6.6, 6.2], "spread": [4.5, 3.7, 3.1]}}, "at_250_C": {"the inhibitor": "By r²SCAN+rVV10, on Mo(110) the inhibitor stays as fragments, and on SiO₂ it is thinned by heat. On Mo(110) heat breaks up a better-held molecule of the layer in very roughly 10^3 s (C₅H₉O* → C₄H₉* + CO*, +1.7 eV), though its fragments lie so high, where its path ended, that they would nearly always rejoin. What that leaves can differ from the calculated gap. On Mo(110) the layer is of what a lone molecule went on to become (tBuCOOH → C₅H₉O* + O* + ½ H₂) after scission of its O–H bond, which might not happen in a crowd. On Mo(110) one more molecule would still lower the free energy, by about 1.3 eV, so a real layer is probably denser, and may block better. On Mo(110) the layer may decompose far sooner than calculated, by a scission that wasn't searched. On SiO₂ heat removes a better-held molecule of the layer in about 10^-1 s (C₅H₉O₂* + H* → tBuCOOH, +1.8 eV), but that uses up the acidic H, and so only thins it. What that leaves can differ from the calculated gap. The film's own surface is like Mo(110), so in this model further doses of the inhibitor would fare on the film as they do there.", "without the inhibitor": "By r²SCAN+rVV10, on Mo(110) the precursor binds by 5.4 eV and stays, and is assumed to be taken up at every collision, which is an upper limit, as any barrier on its way in is left out. On Mo(110) its bound state already has a bond far longer than in the gas, and so is partly reacted. On SiO₂ the precursor is taken up by reacting (Mo(CO)₆ → Mo(CO)₅* + CO), at about 10^-5 s⁻¹. Its calculated uptake is at least tenfold faster on Mo(110) by all 3 methods."}}, "run_times": {"about": "Measured hours of all the calculations that this pair draws on, most of which other records share. A card is a GPU.", "programs": ["dft", "dft", "PET-MAD-S 1.6.0", "simple-dftd3 1.7"], "r²SCAN+rVV10": {"core_hours": 1634.24}, "rev-vdW-DF2": {"core_hours": 162.82}, "optB88-vdW": {"core_hours": 209.26}, "HSE06-D3(BJ)": {"core_hours": 48.63, "card_hours": 0.1}, "ωB97M-V": {"core_hours": 123.25, "card_hours": 0.2}, "searches, and other runs": {"core_hours": 616.07, "card_hours": 0.28}}}